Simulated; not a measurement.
{"formula": "ScMgZrPd", "space_group": "P4mm", "property": "electric field gradients and quadrupole couplings", "method": {"name": "r²SCAN", "program": "our DFT code", "known_error": "In our tests on 74 crystals, 83 quadrupole couplings of various elements lay typically 10% from the measured ones, and within 25% four times in five, though small ones can be far off."}, "notes": ["The gradients are for atoms at rest. Vzz is the tensor's principal value of largest size. A coupling is the size of eQVzz/h, for the isotope's tabulated quadrupole moment Q (Stone, IAEA, INDC(NDS)-0833, 2021).", "The gradient at Pd is what is left of large parts that cancel. In our repeats of gradients over 0.3 × 10²¹ V/m² that passed our other checks, our DFT code's and VASP's sizes differed by over a quarter at 3 of 36 sites of Pd and 12 of 55 of Pt."], "caution": "Some of these results are doubtful; see the notes after them.", "values": {"sites": {"Sc": {"Vzz_1e21_V_per_m2": 1.02, "asymmetry": 0.0, "Vzz_axis": "along c (towards a neighbouring Mg)", "isotope": "45Sc", "quadrupole_coupling_size_MHz": 5.43, "highest_NQR_line_MHz": 1.16}, "Mg": {"Vzz_1e21_V_per_m2": -0.11, "asymmetry": 0.0, "isotope": "25Mg", "quadrupole_coupling_size_MHz": 0.506, "highest_NQR_line_MHz": 0.152}, "Zr": {"Vzz_1e21_V_per_m2": 6.04, "asymmetry": 0.0, "isotope": "91Zr", "quadrupole_coupling_size_MHz": 25.7, "highest_NQR_line_MHz": 7.71}, "Pd": {"Vzz_1e21_V_per_m2": -3.0, "asymmetry": 0.0, "isotope": "105Pd", "quadrupole_coupling_size_MHz": 48.0, "highest_NQR_line_MHz": 14.4}}}, "structure": {"cell": {"a": 3.277, "c": 7.4}, "sites": [["Sc", "1a", 0, 0, 0], ["Mg", "1a", 0, 0, 0.4214], ["Zr", "1b", 0.5, 0.5, 0.7146], ["Pd", "1b", 0.5, 0.5, 0.2155]], "relaxed_in": "r²SCAN", "starting_structure": "a calculated one from the Alexandria database"}, "ground_state": {"method": "r²SCAN", "program": "our DFT code", "energy_above_hull_meV_per_atom": 81, "magnetic_order": "none"}, "notes_on_the_results": {"notes": ["At Mg, Zr and Pd, a coarser mesh of k-points may change the gradient by up to a quarter, or by 0.04 × 10²¹ V/m² where it is small."]}, "run_times": {"this_property": ["Our DFT code, r²SCAN single point with electric field gradients (4 atoms, 12,500 k-points): 16 s on 16 vCPUs (AMD EPYC).", "Our DFT code, r²SCAN single point with electric field gradients (4 atoms, 5,054 k-points): 22 s on 4 vCPUs (AMD EPYC).", "Together these used 5.7 vCPU-minutes."]}}